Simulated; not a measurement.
{"formula": "Sr5Au4Ge", "space_group": "P4/mmm", "property": "optical response and colour of a metal", "method": {"name": "r²SCAN", "program": "dft", "known_error": "In our tests on 21 metals, its reflectance near 633 nm missed the measured one by 4 percentage points in the median, but by 19 to 28 in copper, TiN and AuAl₂, and in an earlier test by 38 in VN."}, "notes": ["The spectrum is that of independent particles, without local fields or spin–orbit coupling. The free electrons' damping isn't calculated, but taken as 0.1 eV. The transitions between bands are smeared by 0.1 eV, and their lifetimes, which would smooth peaks and dips, are left out.", "A reflectance is a flat surface's at normal incidence, and the colour is that of its mirror reflection in daylight. They and ε are means over polarisations. The film is free-standing and has that mean ε, and the sunlight is AM1.5G. The sphere is far smaller than the wavelength, and a value for a range is a mean over photon energy. The dip is the lowest clear local minimum from 390 to 750 nm, and its place is only rough.", "r²SCAN puts the filled d bands of Au too high, so any transitions from them begin too low, in a true metal by some tenths of an eV.", "The lowest plasmon is taken as the first energy at which ε₁ rises through zero with an ε₂ under 2, or under 5 if that zero is sharp. The strongest peak of energy loss can lie far higher. Over 8 eV ε₁ often grazes zero, so the plasmon can be many eV wide, and another zero could have counted. Its energy hasn't been tested against measurement."], "structure": {"cell": {"a": 3.799, "c": 19.255}, "sites": [["Sr", "1a", 0, 0, 0], ["Sr", "2g", 0, 0, 0.1986], ["Sr", "2g", 0, 0, 0.3999], ["Au", "2h", 0.5, 0.5, 0.0977], ["Au", "2h", 0.5, 0.5, 0.2962], ["Ge", "1d", 0.5, 0.5, 0.5]], "relaxed_in": "r²SCAN", "starting_structure": "a guess, made by putting other elements into a known structure and scaling its cell"}, "values": {"unscreened_plasma_energy_of_free_electrons_eV": 4.62, "least_unscreened_plasma_energy_over_polarisations_eV": 3.09, "polarisation_of_plasmon_and_onset": "across c", "lowest_plasmon_eV": 10.92, "interband_onset_eV": null, "reflectance_percent": {"450 nm": 24, "550 nm": 47, "633 nm": 60, "650 nm": 63}, "permittivity_at_633_nm": {"ε1": -4.8, "ε2": 5.0}, "dip_in_reflectance": {"wavelength_nm": 460, "reflectance_percent": 22}, "interband_ε2": {"0.5 eV": 70, "0.75 eV": 21, "1 eV": 15, "1.25 eV": 13, "1.5 eV": 9.2, "2 eV": 4.9, "3 eV": 6.9, "5 eV": 4.5}, "plasmonic_quality_−ε1/ε2_at_633_nm": 0.95, "colour_CIELAB": {"L*": 74, "a*": 4, "b*": 26, "C*": 26}, "sunlight_absorbed_by_an_opaque_piece_percent": 37, "daylight_through_a_10_nm_film_percent": 59, "width_of_hyperbolic_range_eV": 0.0, "absorption_of_a_small_sphere_in_water_um2_per_um3": {"400 to 700 nm": 37, "700 to 1350 nm": 6.7}, "mean_interband_ε2_from_800_to_2500_nm": 20}, "ground_state": {"method": "r²SCAN", "program": "dft", "energy_above_hull_meV_per_atom": 82, "magnetic_order": "none"}, "notes_on_the_results": {"notes": ["The free electrons' plasma energy is 4.62 eV (5.2 across c and 3.1 along c). The plasmon is given for light polarised across c, where the crystal conducts best. That polarisation's ε₁ first rises through zero at 2.57 eV, but with an ε₂ of 3.2 that is too damped to count as a plasmon. With such a loss a zero counts only if its width is under a fifth of its energy, and this one's width is 0.52 eV. The lowest zero that is sharp, or has little loss, is the plasmon at 10.92 eV. By axis, the lowest plasmons are: none under 8 eV (a zero at 2.57 eV is too damped) across c and 6.85 eV (a zero at 0.30 eV is too damped) along c.", "Up to 8 eV, the mean ε₂ of the transitions between bands has local peaks of 7.7 at 3.4 eV and 4.8 at 4.9 eV. For light polarised across c, the ε₂ of the transitions between bands is already over 1 at 0.3 eV, the lowest energy that is looked at, so no onset is given. A clear window, in which it stays under 1 just above the plasmon, is looked for only where the plasmon lies under 5 eV.", "At 633 nm, by axis, ε is −5.4 + 4.1i across c and −3.6 + 6.9i along c. Depending on the polarisation, it reflects 65% across c and 50% along c, a contrast of 14 points by the unrounded values.", "Between 0.5 and 5 eV, a small sphere of it in water absorbs with its most prominent peak at 2.48 eV, where its cross-section for each volume is 49 μm² per μm³ and ε is −2.7 + 5.0i for the polarisation that absorbs most. By 5 eV that cross-section has risen further, to 71. The sphere's plasmon needs ε₁ near −3.5 and a small ε₂.", "From 4.23 eV to 4.51 eV, ε₁ is negative for one polarisation and positive for another, and that is the widest of several such stretches. But to count as hyperbolic it has to be larger in size than ε₂ in both, and no such range is 0.05 eV wide. Within that stretch it comes nearest at 4.29 eV, where ε is −0.51 + 4.4i across c and 0.35 + 3.0i along c."]}, "run_times": {"this_property": ["r²SCAN single point with independent-particle optics (10 atoms, 256 k-points, 128-point k-mesh for the optics, 174 bands, k·p interpolation between the k-points): 2.0 min on 4 vCPUs (AMD EPYC)."]}}